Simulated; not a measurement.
{"formula": "LaZnC", "space_group": "C2/m", "property": "Bader charges", "method": {"name": "r²SCAN, with Bader's analysis of the density", "program": "our DFT code", "known_error": "In our tests on over 100 crystals, our DFT code's and VASP's mean charges of an element differed by 0.01 e in the median, and by about 0.3 e at most, in perchlorates, where our DFT code's match a calculation with all the electrons."}, "notes": ["A Bader charge is not an oxidation state: in a salt it's usually smaller, and in an alloy it also counts how the atoms share the space.", "Our own script averages the atoms' charges, and gives any maximum of the density on a bond between two like atoms of a non-metal or metalloid to those atoms.", "Electrons between the atoms, as in an electride, count as an atom's unless the density has a maximum there."], "caution": "The crystal's structure or ground state is in some doubt; see the notes after the results.", "structure": {"cell": {"a": 7.722, "b": 4.014, "c": 8.134, "beta": 104.44}, "sites": [["La", "4i", 0.0868, 0, 0.302], ["Zn", "4i", 0.3397, 0, 0.0014], ["C", "4i", 0.4158, 0, 0.4583]], "relaxed_in": "r²SCAN", "starting_structure": "a calculated one from the Alexandria database"}, "values": {"mean_charges_e": {"La": 1.63, "Zn": -0.6, "C": -1.02}, "mean_basin_volumes_Å3": {"La": 23.0, "Zn": 22.7, "C": 15.3}}, "ground_state": {"method": "r²SCAN", "program": "our DFT code", "energy_above_hull_meV_per_atom": 26, "magnetic_order": "ferromagnetic", "kind_of_order_is_decided_in_this_method": false}, "notes_on_the_results": {"notes": ["The remaining notes are on the crystal's structure and ground state.", "The magnetic order is undecided, since no order with opposed spins was tried. DFT often gives a metal weak moments that the real one lacks, so this one's may not be real."]}, "run_times": {"this_property": ["Our DFT code, r²SCAN single point with Bader charges (6 atoms, 720 k-points, spin-polarised): 30 s on 16 vCPUs (AMD EPYC)."]}}